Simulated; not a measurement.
{"formula": "MgPdAl", "space_group": "Imma", "property": "plasma frequency and Fermi velocity", "method": {"name": "r²SCAN", "program": "The DFT code and BoltzTraP2 26.3.1", "known_error": "In our tests on 28 metals, its plasma frequencies missed the measured ones by 13% in the median and were mostly too high, most of all in the magnets Fe and FeSn, at 1.7 and 2.6 times the measured."}, "notes": ["BoltzTraP2 interpolated the bands from 865 irreducible k-points. The sums over the Fermi surface are at 300 K, without spin–orbit coupling. The plasma frequency is Drude's, unscreened. All electrons are taken to have one mean free path λ, which isn't calculated. Correlations that make electrons heavier are left out."], "values": {"plasma_frequency_eV": 5.35, "rms_fermi_velocity_1e5_m_per_s": 8.11, "resistivity_times_mean_free_path_1e-16_ohm_m2": 15.2, "lowest_plasma_frequency_eV": 4.3, "highest_plasma_frequency_eV": 6.51, "resistivity_times_mean_free_path_along_best_axis_1e-16_ohm_m2": 11.0, "resistivity_times_mean_free_path_along_worst_axis_1e-16_ohm_m2": 22.1}, "structure": {"cell": {"a": 5.194, "b": 5.447, "c": 7.015}, "sites": [["Mg", "4e", 0, 0.25, 0.6339], ["Pd", "4a", 0, 0, 0], ["Al", "4c", 0.25, 0.25, 0.25]], "relaxed_in": "r²SCAN", "starting_structure": "a calculated one from the Alexandria database"}, "ground_state": {"method": "r²SCAN", "program": "dft", "energy_above_hull_meV_per_atom": 19, "magnetic_order": "none"}, "notes_on_the_results": {"notes": ["The plasma frequency is 6.51 eV along c, 4.99 along a and 4.30 along b, with a root mean square of 5.35. On their own k-mesh, these sums have 0.28 states per eV and atom at the Fermi level.", "The resistivity times λ is 11.0 × 10⁻¹⁶ Ω m² along c, 16.4 along a and 22.1 along b, with a harmonic mean of 15.2."]}, "run_times": {"this_property": ["r²SCAN single point with band energies (6 atoms, 8×8×8 k-mesh, bands at 125 k-points): 12 s on 4 vCPUs (AMD EPYC).", "r²SCAN single point with band energies, 4 runs (6 atoms, 8×8×8 k-mesh): from 7 s (bands at 320 k-points) to 9 s (bands at 865 k-points) on 16 vCPUs (AMD EPYC), summing to 33 s.", "BoltzTraP2, band interpolation and Boltzmann transport, 3 runs (6 atoms, 4 bands): from 7 s (125 irreducible k-points) to 11 s (865 irreducible k-points) on 4 vCPUs (AMD EPYC), summing to 25 s.", "Together these used 11 vCPU-minutes."]}}